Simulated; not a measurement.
{"formula": "YAgMo2O8", "space_group": "I-4m2", "property": "orbital make-up of the electronic states", "method": {"name": "r²SCAN, with Löwdin's projections of the states", "program": "our DFT code", "known_error": "In our tests on 61 crystals, our DFT code and VASP agreed within 0.05 eV on a centre and 1 point on a share nine times in ten, but another choice of orbitals often changes a share by 10 to 60% of itself, and typically moves a centre by 0.1 eV, or by 0.3 for an early metal's d and 0.7 for a metal's p."}, "notes": ["Our DFT code projects the states on free atoms' orbitals, made orthogonal by Löwdin's method, and our own script averages over energy, so counts and shares are approximate.", "A shell's centre is the mean energy of the middle 80% of its filled states, over all its element's atoms, and its marks are the means around their 10% and 90% points. Its count includes its share of the bonds, so a formally empty shell has one too.", "What a shell has below the lowest energy that is counted, as in the 2s bands of N, O and F, is left out, so its count can be short.", "Energies are from the valence-band top, and states are counted down to −12 eV. A shell may have gaps between its marks, so its centre is a mean and needn't be a level. Weight in a distant band can pull a mark far out, and the centre too.", "The shares of the highest filled and the lowest empty state are means over any states that are degenerate with them. Those within 0.3 eV can differ, since a flatter band nearby can outweigh that state.", "The rest of the states lies in shells that aren't named, such as most elements' outer s, or in no orbital, as between the atoms. Most metals' empty p shells aren't projected on, so their neighbours' counts and shares take in part of that weight.", "The d shell of Y is wide enough to take in part of the neighbours' states, so its weight in the filled states can be too high.", "The remaining notes are on the crystal's structure and ground state.", "r²SCAN puts Cu's and Ag's filled d levels too high, so such a compound's gap is typically 0.8 to 1.5 eV too narrow, and can close."], "structure": {"cell": {"a": 7.357, "c": 6.527}, "sites": [["Ag", "2a", 0, 0, 0], ["Y", "2c", 0, 0.5, 0.25], ["Mo", "2b", 0, 0, 0.5], ["Mo", "2d", 0, 0.5, 0.75], ["O", "8i", 0.1991, 0, 0.6514], ["O", "8i", 0.3175, 0, 0.0729]], "relaxed_in": "r²SCAN", "starting_structure": "a calculated one from the Alexandria database"}, "values": {"filled_shells": {"Ag 4d": {"electrons_per_atom": 9.9, "centre_eV": -1.23, "lower_mark_eV": -3.5, "upper_mark_eV": -0.4}, "Y 4d": {"electrons_per_atom": 1.1, "centre_eV": -4.45, "lower_mark_eV": -6.0, "upper_mark_eV": -2.6}, "Mo 4d": {"electrons_per_atom": 3.4, "centre_eV": -5.4, "lower_mark_eV": -6.1, "upper_mark_eV": -4.0}, "O 2p": {"electrons_per_atom": 4.8, "centre_eV": -3.72, "lower_mark_eV": -5.8, "upper_mark_eV": -2.0}}, "shares_within_0.3_eV_of_the_valence_band_top_percent": {"Ag 4d": 70, "O 2p": 21, "Mo 4d": 4, "the rest": 4}, "shares_within_0.3_eV_of_the_conduction_band_bottom_percent": {"Mo 4d": 50, "O 2p": 23, "Y 4d": 22, "Ag 4d": 1, "the rest": 4}, "shares_of_the_highest_filled_state_percent": {"Ag 4d": 67, "O 2p": 26, "Mo 4d": 3, "the rest": 4}, "shares_of_the_lowest_empty_state_percent": {"Mo 4d": 50, "Y 4d": 27, "O 2p": 19, "Ag 4d": 1, "the rest": 3}}, "ground_state": {"method": "r²SCAN", "program": "our DFT code", "energy_above_hull_meV_per_atom": 39, "magnetic_order": "none"}, "notes_on_the_results": {"notes": ["The remaining notes are on the crystal's structure and ground state.", "The crystal lies 39 meV per atom above another structure of this formula, one built by analogy with a form of YAgW₂O₈, in space group C2/m."]}, "run_times": {"this_property": ["Our DFT code, r²SCAN single point with density of states (12 atoms, 5×5×5 k-mesh, 12×12×12 k-mesh for the density of states): 25 s on 16 vCPUs (AMD EPYC)."]}}